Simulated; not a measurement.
{"material": "Fd-3m ZrMo₂(110) on Pm-3m VTc(110)", "family": "joints between two conductors", "design": {"substrate": "VTc", "film": "ZrMo2", "fit": 1}, "method": "One abrupt interface between two stoichiometric slabs in vacuum, at 0 K, with the film strained to the substrate. Indices are on the axes of each space group's standard setting. Each crystal was relaxed beforehand in r²SCAN+rVV10 in VASP. The learned potential PET-MAD ranked its faces and endings, and with D3 chose the arrangement, and but for magnetic metals and some other magnets set the film's thinning and inner displacements and each slab's far face, which DFT holds as they are. r²SCAN+rVV10 in our DFT code (PAW, 480 eV, dipole correction) relaxed up to 6 Å on each side of the interface, and the same atoms of each slab alone, for up to three pairs of endings. The values are those of the pair with the highest work of separation less the cost of its two cuts, which is the potential's less what the bare slabs gain in DFT.", "check_against_measurements": {"summary": "The works were compared with published values for 30 pairs. The 6 pairs of solid elements, whose values rest on estimated surface energies, were 0.27 J/m² off (root mean square), but the 24 of a metal on a carbide, nitride or boride, mostly measured as liquid drops and then raised by 28% (the median by which the solid metals' calculated surface energies exceed their liquids' measured surface tensions), were 1.3 J/m² too high on average, and their differences hardly beat predicting none (1.15 against 1.26 J/m²). The work functions of 41 faces, nearly all of elements, were 0.31 eV off, and 0.11 eV too low on average. Works between other compounds, and the distance, are unchecked. About a fifth of the library was added after this comparison: most of its magnets, ordered alloys and semimetals, every crystal of over 24 atoms, and those with Pr, Nd or a noble gas.", "properties": {"work of separation": {"bar": "missed, with an error in a change of 1.18 J/m², against a bar of 0.45 and 1.44 for predicting no change", "least_change_taken_as_resolved": "1.45 J/m²"}, "contact potential": {"bar": "missed, with an error in a change of 0.41 eV, against a bar of 0.30 and 0.82 for predicting no change", "least_change_taken_as_resolved": "0.45 eV"}}}, "warnings": ["Nothing tests how far the two crystals would react in time, or whether this interface could be grown. Other faces, endings or oxygen contents can give very different values."], "substrate": {"formula": "VTc", "space_group": "Pm-3m", "lattice_lengths_A": [3.003, 3.003, 3.003], "face": "(110)", "cells_in_the_ending": 1, "outer_planes_before_relaxing": "VTc, VTc at 2.1 Å", "on_the_relaxed_bare_face": "each element's outermost atom lies at a depth of 0.0 Å for Tc and 0.0 Å for V", "bare_work_function_eV": 4.8}, "film": {"formula": "ZrMo2", "space_group": "Fd-3m", "lattice_lengths_A": [7.587, 7.587, 7.587], "face": "(110)", "cells_in_the_ending": 1, "outer_planes_before_relaxing": "Zr₂Mo₂, Mo₂ at 1.3 Å, Zr₂Mo₂ at 2.7 Å", "on_the_relaxed_bare_face": "each element's outermost atom lies at a depth of 0.0 Å for Mo and 0.1 Å for Zr", "note": "The lattice lengths are the unstrained crystal's, and the bare levels the strained film's.", "bare_work_function_eV": 4.14}, "fit": "1 cell of ZrMo₂(110) on 3 of VTc(110), with [1-10] along [1-11], in 38.3 Å² and 66 atoms; the film is strained by −3.0% and −3.0% in the plane and +2.8% along its normal", "values": {"work_of_separation_J_per_m2": 5.0, "shortest_distance_across_A": 2.6, "contact_potential_eV": -0.67}, "standard_errors": {}, "definitions": {"work_of_separation_J_per_m2": "The energy to part the interface into two relaxed slabs, with the film still strained.", "shortest_distance_across_A": "The shortest distance between an atom of the substrate and one of the film.", "contact_potential_eV": "The film's work function less the substrate's, on the bare faces that join."}, "search": ["the learned potential PET-MAD, with D3's dispersion, relaxed 30 placings of 3 pairs of endings, and has a work of separation of 5.38 J/m² for this one", "VTc ends, before relaxing and in one cell of its face, in VTc, VTc at 2.1 Å", "ZrMo₂ ends, before relaxing and in one cell of its face, in Zr₂Mo₂, Mo₂ at 1.3 Å, Zr₂Mo₂ at 2.7 Å"], "other_endings": ["in the same DFT with ZrMo₂ ending in Mo, Zr₂Mo₂ at 1.3 Å, Mo₂ at 2.7 Å (the cut goes through a plane of Mo₂, and leaves it partly filled, with Mo), which ranks 0.17 J/m² behind: contact potential −0.72 eV and work of separation 4.84 J/m², with a bare work function of 4.08 eV for ZrMo₂ and Mo–V nearest across (its joined cell's furthest atom, of Mo, moved 0.41 Å)", "in the same DFT with ZrMo₂ ending in Mo₂, Zr₂Mo₂ at 1.3 Å, Mo₂ at 2.7 Å, which ranks 0.25 J/m² behind: contact potential −1.02 eV and work of separation 4.78 J/m², with a bare work function of 3.78 eV for ZrMo₂ and Mo–V nearest across (its joined cell's furthest atom, of Mo, moved 0.31 Å)"], "bonding": "shortest distance across 2.60 Å (Mo–V, the film's atom first); contacts within 1.17 times their covalent radii and 0.7 Å of both atoms' shortest: Mo–V 10.5 per nm² at 2.60–3.00 Å, Mo–Tc 10.5 per nm² at 2.67–3.06 Å, Zr–Tc 10.5 per nm² at 2.79–2.83 Å, Zr–V 5.2 per nm² at 2.93 Å", "structure": {"cell_A": [[3.003, 4.247, 0.0], [-6.006, 4.247, 0.0], [0.0, 0.0, 38.4]], "symbols": "V Tc V Tc V Tc V Tc V Tc V Tc V Tc V Tc V Tc V Tc V Tc V Tc V Tc V Tc V Tc V Tc V Tc V Tc Mo Mo Zr Zr Mo Mo Mo Mo Zr Zr Mo Mo Mo Mo Zr Zr Mo Mo Mo Mo Zr Zr Mo Mo Mo Mo Zr Zr Mo Mo", "substrate_atoms": 36, "positions_from_the_learned_potential_A": [[-3.0, 6.37, 6.81], [-1.49, 4.24, 6.84], [-3.0, 4.24, 8.84], [-1.5, 6.37, 8.87], [-3.0, 6.37, 10.97], [-1.5, 4.25, 10.96], [-3.0, 4.25, 13.04], [-1.5, 6.37, 13.06], [-3.01, 6.41, 15.14], [-1.49, 4.22, 15.15], [-3.01, 4.25, 17.05], [-1.51, 6.37, 17.17], [0.01, 2.12, 6.81], [-4.5, 4.24, 6.84], [-3.0, 8.49, 8.84], [-4.5, 6.37, 8.87], [-0.0, 2.12, 10.97], [-4.5, 4.25, 10.96], [-0.0, 0.01, 13.06], [1.5, 2.13, 13.06], [-0.0, 2.13, 15.2], [-4.51, 4.27, 15.15], [-5.92, 4.22, 17.42], [1.49, 2.17, 17.24], [-3.0, 2.12, 6.81], [1.51, 4.24, 6.84], [0.0, 4.24, 8.84], [-1.5, 2.12, 8.87], [-0.0, 6.37, 10.97], [1.5, 4.25, 10.96], [-0.0, 4.24, 13.06], [-1.5, 2.12, 13.06], [0.0, 6.33, 15.14], [1.5, 4.25, 15.18], [-0.1, 4.27, 17.42], [-1.5, 2.08, 17.24], [-5.24, 4.24, 31.59], [-0.78, 4.27, 31.58], [-3.02, 2.67, 30.38], [-3.0, 5.84, 30.38], [1.49, 4.25, 30.44], [-0.01, 2.12, 30.43], [-0.77, 4.26, 29.03], [-5.25, 4.24, 29.03], [1.5, 2.66, 27.69], [-1.51, 1.6, 27.68], [-3.01, 4.25, 27.67], [-1.51, 6.37, 27.67], [-5.27, 4.25, 26.31], [-0.76, 4.25, 26.31], [-3.01, 2.66, 24.93], [-3.02, 5.85, 24.93], [1.49, 4.25, 24.93], [-0.01, 2.13, 24.93], [-0.76, 4.26, 23.58], [-5.26, 4.25, 23.58], [1.48, 2.66, 22.2], [-1.5, 1.6, 22.2], [-3.01, 4.25, 22.2], [-1.51, 6.37, 22.19], [-5.27, 4.24, 20.8], [-0.75, 4.26, 20.8], [-3.0, 2.64, 19.53], [-3.02, 5.87, 19.53], [1.5, 4.25, 19.46], [-0.01, 2.13, 19.46]], "relaxed_positions_A": [[-3.0, 6.37, 6.81], [-1.49, 4.24, 6.84], [-3.0, 4.24, 8.84], [-1.5, 6.37, 8.87], [-3.0, 6.37, 10.97], [-1.5, 4.25, 10.96], [-3.0, 4.25, 13.08], [-1.5, 6.37, 13.08], [-3.0, 6.4, 15.18], [-1.49, 4.24, 15.18], [-3.01, 4.25, 17.15], [-1.5, 6.37, 17.25], [0.01, 2.12, 6.81], [-4.5, 4.24, 6.84], [-3.0, 8.49, 8.84], [-4.5, 6.37, 8.87], [-0.0, 2.12, 10.97], [-4.5, 4.25, 10.96], [-0.0, 0.01, 13.09], [1.5, 2.13, 13.08], [-0.0, 2.12, 15.25], [-4.51, 4.25, 15.18], [-5.93, 4.2, 17.43], [1.5, 2.13, 17.29], [-3.0, 2.12, 6.81], [1.51, 4.24, 6.84], [0.0, 4.24, 8.84], [-1.5, 2.12, 8.87], [-0.0, 6.37, 10.97], [1.5, 4.25, 10.96], [0.0, 4.24, 13.09], [-1.5, 2.12, 13.08], [-0.0, 6.34, 15.18], [1.5, 4.25, 15.22], [-0.08, 4.29, 17.43], [-1.5, 2.12, 17.29], [-5.23, 4.23, 31.71], [-0.78, 4.27, 31.7], [-3.01, 2.67, 30.5], [-3.0, 5.84, 30.5], [1.49, 4.25, 30.56], [-0.0, 2.12, 30.55], [-0.76, 4.26, 29.15], [-5.25, 4.24, 29.15], [1.5, 2.66, 27.81], [-1.51, 1.6, 27.8], [-3.01, 4.25, 27.79], [-1.51, 6.37, 27.79], [-5.26, 4.25, 26.43], [-0.75, 4.25, 26.43], [-3.01, 2.66, 25.05], [-3.01, 5.84, 25.05], [1.5, 4.25, 25.05], [-0.01, 2.13, 25.05], [-0.75, 4.25, 23.67], [-5.26, 4.25, 23.67], [1.49, 2.66, 22.27], [-1.5, 1.59, 22.27], [-3.01, 4.25, 22.27], [-1.51, 6.37, 22.27], [-5.26, 4.23, 20.85], [-0.76, 4.27, 20.85], [-3.0, 2.62, 19.59], [-3.02, 5.88, 19.59], [1.5, 4.25, 19.5], [-0.0, 2.13, 19.49]], "largest_force_eV_per_A": 0.017}, "run_times": ["structure search with the learned potential PET-MAD and D3 (66 atoms): 145 s on 16 vCPUs (AMD EPYC).", "r²SCAN+rVV10 relaxation of a slab in our DFT code, 7 runs (30 to 66 atoms): 42 to 672 s each on 16 vCPUs (AMD EPYC, Intel Xeon).", "r²SCAN+rVV10 single point of a slab in our DFT code, 7 runs (30 to 66 atoms): 22 to 135 s each on 16 vCPUs (AMD EPYC, Intel Xeon)."]}